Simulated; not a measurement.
{"series": "Core levels after adsorption of CCTBA on β-Si₃N₄(0001)", "what_changes": "how the surface is ended", "about": "These values are gathered from the members' own records, and the series may have further members that aren't given here. A pair of members is compared in the methods that have both. The methods disagree on it if two put it in opposite orders, each by more than any stated margin, and it's otherwise too close to tell if one is within that margin. Signs are counted likewise. A percentage is null where the mean size is within the margin. Agreement between methods doesn't show that they're right.", "quantities": [{"quantity": "Co 2p3/2 binding energy from the clean face's vacuum level, in eV", "methods_and_checks": ["Plane-wave PAW DFT in VASP 6.6.1, as the difference of total energies with and without a core hole, corrected on a surface for the hole's periodic images. Each functional takes the same structure, which r²SCAN+rVV10 in our DFT code relaxed, mostly from a learned potential's proposal. Each element's binding energies are tied to one measured line, so the functionals' agreement on their size shows little, and it's their changes between members that test them. The runs have a frozen core, and on our test molecules r²SCAN's 2p shifts of Al, Si, P and S were on average 6 to 7% larger than all-electron PySCF's, by up to 0.6 eV, and some metals' were off by as large a share or more. A small shift whose initial- and final-state parts nearly cancel can be off by a larger one. A member with unlike atoms of an element gives the sort that its note names. Unless the quantity names an element, that atom can be of another element from one member to the next, as the one that binds comes first. Outside metals each face has its own zero, its vacuum level, so a change of binding energy between faces includes that of their potentials, and spectra wouldn't show it as it stands. Members can differ in their site and coverage, and their own records have the known errors."], "members": [{"member": "bare β-Si₃N₄(0001)", "note": "2p3/2 of Co in CCTBA, bonded to 4 C and Co, and to N and Si of the surface; its own record has a doubt; its sort is unchecked against measurements", "r²SCAN": 785.4, "HSE06": 785.56, "PBEsol": 785.27}, {"member": "β-Si₃N₄(0001) with 6.0 NH₂ and 6.0 NH per nm²", "note": "2p3/2 of Co in CCTBA (which has no bond to the surface), bonded to 5 C and Co; its own record has a doubt; its sort is unchecked against measurements. Its energy was slow to settle, probably as electrons drifted into a level that the hole pulls down, so every functional's value may include some or all of that transfer. Its values, but for PBEsol's, are from a second start, which stops sooner, with less transfer of electrons, and where a transfer is real the first may be the better.", "HSE06": 785.68, "PBEsol": 785.79}]}, {"quantity": "shift from free CCTBA's Co bonded to 5 C and Co, in eV", "methods_and_checks": ["Plane-wave PAW DFT in VASP 6.6.1, as the difference of total energies with and without a core hole, corrected on a surface for the hole's periodic images. Each functional takes the same structure, which r²SCAN+rVV10 in our DFT code relaxed, mostly from a learned potential's proposal. Each element's binding energies are tied to one measured line, so the functionals' agreement on their size shows little, and it's their changes between members that test them. The runs have a frozen core, and on our test molecules r²SCAN's 2p shifts of Al, Si, P and S were on average 6 to 7% larger than all-electron PySCF's, by up to 0.6 eV, and some metals' were off by as large a share or more. A small shift whose initial- and final-state parts nearly cancel can be off by a larger one. A member with unlike atoms of an element gives the sort that its note names. Unless the quantity names an element, that atom can be of another element from one member to the next, as the one that binds comes first. Outside metals each face has its own zero, its vacuum level, so a change of binding energy between faces includes that of their potentials, and spectra wouldn't show it as it stands. Members can differ in their site and coverage, and their own records have the known errors."], "members": [{"member": "bare β-Si₃N₄(0001)", "note": "2p3/2 of Co in CCTBA, bonded to 4 C and Co, and to N and Si of the surface; counted from free CCTBA's Co bonded to 5 C and Co; its own record has a doubt; its sort is unchecked against measurements", "r²SCAN": -1.44, "HSE06": -1.07, "PBEsol": -1.56}, {"member": "β-Si₃N₄(0001) with 6.0 NH₂ and 6.0 NH per nm²", "note": "2p3/2 of Co in CCTBA (which has no bond to the surface), bonded to 5 C and Co; counted from free CCTBA's Co bonded to 5 C and Co; its own record has a doubt; its sort is unchecked against measurements. Its energy was slow to settle, probably as electrons drifted into a level that the hole pulls down, so every functional's value may include some or all of that transfer. Its values, but for PBEsol's, are from a second start, which stops sooner, with less transfer of electrons, and where a transfer is real the first may be the better.", "PBEsol": -1.07}]}, {"quantity": "O 1s binding energy from the clean face's vacuum level, in eV", "methods_and_checks": ["Plane-wave PAW DFT in VASP 6.6.1, as the difference of total energies with and without a core hole, corrected on a surface for the hole's periodic images. Each functional takes the same structure, which r²SCAN+rVV10 in our DFT code relaxed, mostly from a learned potential's proposal. Each element's binding energies are tied to one measured line, so the functionals' agreement on their size shows little, and it's their changes between members that test them. The runs have a frozen core, and on our test molecules r²SCAN's 2p shifts of Al, Si, P and S were on average 6 to 7% larger than all-electron PySCF's, by up to 0.6 eV, and some metals' were off by as large a share or more. A small shift whose initial- and final-state parts nearly cancel can be off by a larger one. A member with unlike atoms of an element gives the sort that its note names. Unless the quantity names an element, that atom can be of another element from one member to the next, as the one that binds comes first. Outside metals each face has its own zero, its vacuum level, so a change of binding energy between faces includes that of their potentials, and spectra wouldn't show it as it stands. Members can differ in their site and coverage, and their own records have the known errors."], "members": [{"member": "bare β-Si₃N₄(0001)", "note": "1s of O in CCTBA, bonded to C, and to Si of the surface; the mean of 2 at 537.59 and 1 at 538.36 in r²SCAN; its own record has a doubt; its sort is unchecked against measurements. At least one line's energy was slow to settle, probably as electrons drifted into a level that the hole pulls down, so every functional's value may include some or all of that transfer.", "r²SCAN": 537.84, "HSE06": 537.82, "PBEsol": 537.94}, {"member": "β-Si₃N₄(0001) with 6.0 NH₂ and 6.0 NH per nm²", "note": "1s of O in CCTBA (which has no bond to the surface), bonded to C; its own record has a doubt; its sort is unchecked against measurements. Its energy was slow to settle, probably as electrons drifted into a level that the hole pulls down, so every functional's value may include some or all of that transfer.", "HSE06": 538.53, "PBEsol": 538.5}]}, {"quantity": "shift from free CCTBA's O bonded to C, in eV", "methods_and_checks": ["Plane-wave PAW DFT in VASP 6.6.1, as the difference of total energies with and without a core hole, corrected on a surface for the hole's periodic images. Each functional takes the same structure, which r²SCAN+rVV10 in our DFT code relaxed, mostly from a learned potential's proposal. Each element's binding energies are tied to one measured line, so the functionals' agreement on their size shows little, and it's their changes between members that test them. The runs have a frozen core, and on our test molecules r²SCAN's 2p shifts of Al, Si, P and S were on average 6 to 7% larger than all-electron PySCF's, by up to 0.6 eV, and some metals' were off by as large a share or more. A small shift whose initial- and final-state parts nearly cancel can be off by a larger one. A member with unlike atoms of an element gives the sort that its note names. Unless the quantity names an element, that atom can be of another element from one member to the next, as the one that binds comes first. Outside metals each face has its own zero, its vacuum level, so a change of binding energy between faces includes that of their potentials, and spectra wouldn't show it as it stands. Members can differ in their site and coverage, and their own records have the known errors."], "members": [{"member": "bare β-Si₃N₄(0001)", "note": "1s of O in CCTBA, bonded to C, and to Si of the surface; the mean of 2 at -1.93 and 1 at -1.16 in r²SCAN; counted from free CCTBA's O bonded to C; its own record has a doubt; its sort is unchecked against measurements. At least one line's energy was slow to settle, probably as electrons drifted into a level that the hole pulls down, so every functional's value may include some or all of that transfer.", "r²SCAN": -1.67, "HSE06": -1.69, "PBEsol": -1.61}, {"member": "β-Si₃N₄(0001) with 6.0 NH₂ and 6.0 NH per nm²", "note": "1s of O in CCTBA (which has no bond to the surface), bonded to C; counted from free CCTBA's O bonded to C; its own record has a doubt; its sort is unchecked against measurements. Its energy was slow to settle, probably as electrons drifted into a level that the hole pulls down, so every functional's value may include some or all of that transfer.", "PBEsol": -1.04}]}, {"quantity": "C 1s binding energy from the clean face's vacuum level, in eV", "methods_and_checks": ["Plane-wave PAW DFT in VASP 6.6.1, as the difference of total energies with and without a core hole, corrected on a surface for the hole's periodic images. Each functional takes the same structure, which r²SCAN+rVV10 in our DFT code relaxed, mostly from a learned potential's proposal. Each element's binding energies are tied to one measured line, so the functionals' agreement on their size shows little, and it's their changes between members that test them. The runs have a frozen core, and on our test molecules r²SCAN's 2p shifts of Al, Si, P and S were on average 6 to 7% larger than all-electron PySCF's, by up to 0.6 eV, and some metals' were off by as large a share or more. A small shift whose initial- and final-state parts nearly cancel can be off by a larger one. A member with unlike atoms of an element gives the sort that its note names. Unless the quantity names an element, that atom can be of another element from one member to the next, as the one that binds comes first. Outside metals each face has its own zero, its vacuum level, so a change of binding energy between faces includes that of their potentials, and spectra wouldn't show it as it stands. Members can differ in their site and coverage, and their own records have the known errors."], "members": [{"member": "bare β-Si₃N₄(0001)", "note": "1s of C in CCTBA, bonded to O and Co, and to N of the surface; its own record has a doubt; its sort is unchecked against measurements. Its energy was slow to settle, probably as electrons drifted into a level that the hole pulls down, so every functional's value may include some or all of that transfer.", "HSE06": 292.31, "PBEsol": 292.22}, {"member": "β-Si₃N₄(0001) with 6.0 NH₂ and 6.0 NH per nm²", "note": "1s of C in CCTBA (which has no bond to the surface), bonded to H, C and 2 Co; its own record has a doubt; its sort is unchecked against measurements. Its energy was slow to settle, probably as electrons drifted into a level that the hole pulls down, so every functional's value may include some or all of that transfer. Its values, but for PBEsol's, are from a second start, which stops sooner, with less transfer of electrons, and where a transfer is real the first may be the better.", "HSE06": 289.01, "PBEsol": 289.18}]}, {"quantity": "shift from free CCTBA's C bonded to O and Co, in eV", "methods_and_checks": ["Plane-wave PAW DFT in VASP 6.6.1, as the difference of total energies with and without a core hole, corrected on a surface for the hole's periodic images. Each functional takes the same structure, which r²SCAN+rVV10 in our DFT code relaxed, mostly from a learned potential's proposal. Each element's binding energies are tied to one measured line, so the functionals' agreement on their size shows little, and it's their changes between members that test them. The runs have a frozen core, and on our test molecules r²SCAN's 2p shifts of Al, Si, P and S were on average 6 to 7% larger than all-electron PySCF's, by up to 0.6 eV, and some metals' were off by as large a share or more. A small shift whose initial- and final-state parts nearly cancel can be off by a larger one. A member with unlike atoms of an element gives the sort that its note names. Unless the quantity names an element, that atom can be of another element from one member to the next, as the one that binds comes first. Outside metals each face has its own zero, its vacuum level, so a change of binding energy between faces includes that of their potentials, and spectra wouldn't show it as it stands. Members can differ in their site and coverage, and their own records have the known errors."], "members": [{"member": "bare β-Si₃N₄(0001)", "note": "1s of C in CCTBA, bonded to O and Co, and to N of the surface; counted from free CCTBA's C bonded to O and Co (the mean of 6 such atoms, at 293.23 eV in r²SCAN, which lie from 293.15 to 293.38); its own record has a doubt; its sort is unchecked against measurements. Its energy was slow to settle, probably as electrons drifted into a level that the hole pulls down, so every functional's value may include some or all of that transfer.", "HSE06": -1.28, "PBEsol": -1.02}, {"member": "β-Si₃N₄(0001) with 6.0 NH₂ and 6.0 NH per nm²", "note": "1s of C in CCTBA (which has no bond to the surface), bonded to O and Co; counted from free CCTBA's C bonded to O and Co (the mean of 6 such atoms, at 293.23 eV in r²SCAN, which lie from 293.15 to 293.38); its own record has a doubt; its sort is unchecked against measurements. Its energy was slow to settle, probably as electrons drifted into a level that the hole pulls down, so every functional's value may include some or all of that transfer. Its values, but for PBEsol's, are from a second start, which stops sooner, with less transfer of electrons, and where a transfer is real the first may be the better.", "PBEsol": -1.03}]}, {"quantity": "shift from free CCTBA's C bonded to H, C and 2 Co, in eV", "methods_and_checks": ["Plane-wave PAW DFT in VASP 6.6.1, as the difference of total energies with and without a core hole, corrected on a surface for the hole's periodic images. Each functional takes the same structure, which r²SCAN+rVV10 in our DFT code relaxed, mostly from a learned potential's proposal. Each element's binding energies are tied to one measured line, so the functionals' agreement on their size shows little, and it's their changes between members that test them. The runs have a frozen core, and on our test molecules r²SCAN's 2p shifts of Al, Si, P and S were on average 6 to 7% larger than all-electron PySCF's, by up to 0.6 eV, and some metals' were off by as large a share or more. A small shift whose initial- and final-state parts nearly cancel can be off by a larger one. A member with unlike atoms of an element gives the sort that its note names. Unless the quantity names an element, that atom can be of another element from one member to the next, as the one that binds comes first. Outside metals each face has its own zero, its vacuum level, so a change of binding energy between faces includes that of their potentials, and spectra wouldn't show it as it stands. Members can differ in their site and coverage, and their own records have the known errors."], "members": [{"member": "bare β-Si₃N₄(0001)", "note": "1s of C in CCTBA, bonded to H and C, and to Si of the surface; counted from free CCTBA's C bonded to H, C and 2 Co; its own record has a doubt; its sort is unchecked against measurements", "r²SCAN": -2.38, "HSE06": -2.24, "PBEsol": -2.35}, {"member": "β-Si₃N₄(0001) with 6.0 NH₂ and 6.0 NH per nm²", "note": "1s of C in CCTBA (which has no bond to the surface), bonded to H, C and 2 Co; counted from free CCTBA's C bonded to H, C and 2 Co; its own record has a doubt; its sort is unchecked against measurements. Its energy was slow to settle, probably as electrons drifted into a level that the hole pulls down, so every functional's value may include some or all of that transfer. Its values, but for PBEsol's, are from a second start, which stops sooner, with less transfer of electrons, and where a transfer is real the first may be the better.", "PBEsol": -1.2}]}, {"quantity": "shift from free CCTBA's C bonded to 2 C and 2 Co, in eV", "methods_and_checks": ["Plane-wave PAW DFT in VASP 6.6.1, as the difference of total energies with and without a core hole, corrected on a surface for the hole's periodic images. Each functional takes the same structure, which r²SCAN+rVV10 in our DFT code relaxed, mostly from a learned potential's proposal. Each element's binding energies are tied to one measured line, so the functionals' agreement on their size shows little, and it's their changes between members that test them. The runs have a frozen core, and on our test molecules r²SCAN's 2p shifts of Al, Si, P and S were on average 6 to 7% larger than all-electron PySCF's, by up to 0.6 eV, and some metals' were off by as large a share or more. A small shift whose initial- and final-state parts nearly cancel can be off by a larger one. A member with unlike atoms of an element gives the sort that its note names. Unless the quantity names an element, that atom can be of another element from one member to the next, as the one that binds comes first. Outside metals each face has its own zero, its vacuum level, so a change of binding energy between faces includes that of their potentials, and spectra wouldn't show it as it stands. Members can differ in their site and coverage, and their own records have the known errors."], "members": [{"member": "bare β-Si₃N₄(0001)", "note": "1s of C in CCTBA, bonded to 2 C and Co; counted from free CCTBA's C bonded to 2 C and 2 Co; its own record has a doubt; its sort is unchecked against measurements", "r²SCAN": -1.93, "HSE06": -1.79, "PBEsol": -1.92}, {"member": "β-Si₃N₄(0001) with 6.0 NH₂ and 6.0 NH per nm²", "note": "1s of C in CCTBA (which has no bond to the surface), bonded to 2 C and 2 Co; counted from free CCTBA's C bonded to 2 C and 2 Co; its own record has a doubt; its sort is unchecked against measurements. Its energy was slow to settle, probably as electrons drifted into a level that the hole pulls down, so every functional's value may include some or all of that transfer. Its values, but for PBEsol's, are from a second start, which stops sooner, with less transfer of electrons, and where a transfer is real the first may be the better.", "HSE06": -0.94, "PBEsol": -1.02}]}]}